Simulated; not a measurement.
{"formula": "PdBe", "space_group": "Pm-3m", "property": "surface energy and work function", "of": {"face": "(1 1 1)", "termination": "half a plane of Pd, with Be at 0.81 Å beneath it as cut"}, "method": {"name": "r²SCAN on a slab", "program": "dft", "known_error": "In our r²SCAN tests, work functions were 0.2 eV too low on average and up to 0.7 (37 faces of 16 crystals), and five elements' mean surface energies within 21% of measurement; compounds' are untested."}, "notes": ["The surface stress is rough: in our test on one face of a metal, it went from 0.8 to 1.9 N/m with the mesh and the thickness.", "The cut leaves half of one plane on each side, and a face that ends in a whole plane can have very different values.", "The cut breaks 43.8 Pd–Be (2.44 Å), 21.9 Be–Be (2.81 Å) and 21.9 Pd–Pd (2.81 Å) bonds per nm², for the two new faces together.", "The slab is bare and stoichiometric. A learned potential (PET-OMat) chose its cut and starting positions, from which r²SCAN relaxed it. A reconstruction may have been missed, and no other thickness was tried."], "values": {"surface_energy_J_per_m2": 2.08, "work_function_eV": 4.69, "tensile_surface_stress_averaged_over_directions_N_per_m": 1.4, "outer_atoms_move_out_from_slab_middle_A": {"Pd": -0.22}}, "structure": {"cell": {"a": 2.812}, "sites": [["Pd", "1a", 0, 0, 0], ["Be", "1b", 0.5, 0.5, 0.5]], "relaxed_in": "r²SCAN", "starting_structure": "a measured one from the Crystallography Open Database", "slab": {"atoms": 40, "thickness_A": 16.2, "surface_cell": {"a": 3.98, "b": 6.89, "gamma": 90.0}}}, "ground_state": {"method": "r²SCAN", "program": "dft", "energy_above_hull_meV_per_atom": 0, "magnetic_order": "none"}, "notes_on_the_results": {"notes": ["Another cut of this face gives 2.1 J/m², as the mean of its two sides."]}, "run_times": {"this_property": ["The learned potential PET-OMat, first guess at the structure, which DFT may not use (2 atoms): 8 s on 4 vCPUs (AMD EPYC).", "The learned potential PET-OMat, screening and relaxations of candidate slabs, 3 runs (at most 112 atoms): from 16 s (1 face) to 43 s (7 faces) on 16 vCPUs (Intel Xeon), summing to 76 s.", "r²SCAN relaxation in a fixed cell, 2 runs (cell with vacuum): 18 s (16 atoms, 130 k-points, 5 steps) and 47 s (24 atoms, 91 k-points, 4 steps) on 4 vCPUs.", "r²SCAN single point, 4 runs: from 13 s (4 atoms, 4,800 k-points) to 1.7 min (16 atoms, 280 k-points, cell with vacuum) on 4 vCPUs, summing to 3.3 min.", "r²SCAN relaxation in a fixed cell, 3 runs (cell with vacuum): from 11 s (12 atoms, 169 k-points, 4 steps) to 57 s (40 atoms, 60 k-points, 5 steps) on 16 vCPUs (AMD EPYC), summing to 83 s.", "r²SCAN single point, 4 runs: from 10 s (2 atoms, 9,600 k-points) to 43 s (4 atoms, 4,480 k-points) on 4 vCPUs (AMD EPYC), summing to 1.8 min.", "r²SCAN single point, 2 runs (cell with vacuum): 21 s (20 atoms, 196 k-points) and 55 s (40 atoms, 112 k-points) on 16 vCPUs (AMD EPYC).", "Together these used 88 vCPU-minutes.", "These runs were for 5 cuts of its faces together."]}}